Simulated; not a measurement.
{"formula": "KTlHfF6", "space_group": "P-31c", "property": "relaxed structure and formation energy", "method": {"name": "r²SCAN", "program": "our DFT code", "known_error": "On oxides and halides in our tests, it missed measured formation enthalpies by 0.07 eV per atom and volumes by 1% on average. Its competing phases and elements may have used any of our builds. Put on one zero, their energies agreed within 0.13 meV per atom in nine of ten, but about one magnetic run in fifty ended in another state."}, "notes": ["A learned potential took the relaxation's first steps, and DFT finished it. No distortion of lower symmetry was looked for, except any that an order of spins or orbitals brings, so the crystal may be unstable against one.", "The values with spin–orbit coupling rest on a further run, with no atom moved. All the others leave it out. In our tests on six compounds, our DFT code and VASP differed by 0.01 eV per atom on average in the coupling's effect on the formation energy.", "The hull is built from a list of measured and predicted phases of these elements, in the same method. Most of those were relaxed by a learned potential and then loosely by DFT, which in a few left the potential's cell as it was.", "In our tests the cohesive energies of 22 transition metals missed by 0.4 eV per atom on average, and a compound carries its elements' errors in proportion.", "Without spin–orbit coupling, which lowers free atoms of Tl, Pb, Bi and Po, the cohesive energy is too high.", "The formation energy is relative to bcc K, hcp Tl, hcp Hf and F₂ molecules.", "Our list of phases has no other structure of this formula, so none was compared.", "The gap of a halide in r²SCAN is typically 25 to 35% too narrow, by our tests.", "With spin–orbit coupling a gap in r²SCAN is usually too narrow, so it needn't be nearer the real one than the gap without."], "values": {"formation_energy_eV_per_atom": -3.4, "energy_above_hull_meV_per_atom": 44, "cohesive_energy_eV_per_atom": 5.02, "band_gap_eV": 5.24, "gap_is_direct": true, "least_direct_gap_eV": 5.24, "density_g_per_cm3": 5.02, "volume_Å3_per_atom": 19.7, "magnetic_order": "none", "formation_energy_with_spin_orbit_eV_per_atom": -3.376, "band_gap_with_spin_orbit_eV": 5.02, "least_direct_gap_with_spin_orbit_eV": 5.02, "dimensions_of_bonding": 3, "is_polar": false, "nearest_neighbours_Å": {"Hf–F": 2.01, "K–F": 2.67, "Tl–F": 2.8}, "neighbours": {"K": "6 F at 2.67 Å", "Tl": "6 F at 2.80 Å [TlF₆ octahedron, angles 81 to 99°]", "Hf": "6 F at 2.01 Å [HfF₆ octahedron]", "F": "1 Hf at 2.01 Å, 1 K at 2.67 Å and 1 Tl at 2.80 Å"}, "shortest_distances_of_other_pairs_Å": {"K–Hf": 3.74}, "lowest_mixture_of_other_formulas": [{"formula": "K2HfF6", "space_group": "C2/c", "share_of_atoms": 0.5, "formation_energy_eV_per_atom": -3.712, "structure_is_from": "the Materials Project"}, {"formula": "Tl2HfF6", "space_group": "C2/c", "share_of_atoms": 0.5, "formation_energy_eV_per_atom": -3.176, "structure_is_by_analogy": true}], "energy_above_that_mixture_meV_per_atom": 44}, "structure": {"cell": {"a": 6.483, "c": 9.742}, "sites": [["K", "2c", "1/3", "2/3", 0.25], ["Tl", "2b", 0, 0, 0], ["Hf", "2d", "2/3", "1/3", 0.25], ["F", "12i", 0.0735, 0.4114, 0.6359]], "relaxed_in": "r²SCAN", "before_relaxation": {"source": "a calculated one from the Alexandria database", "space_group": "P-31c", "cell": {"a": 6.554, "c": 9.945}, "sites": [["K", "2c", "1/3", "2/3", 0.25], ["Tl", "2b", 0, 0, 0], ["Hf", "2d", "2/3", "1/3", 0.25], ["F", "12i", 0.0758, 0.4126, 0.6377]]}}, "notes_on_the_results": {"notes": ["Through its 6 F, Tl shares corners with 6 Hf. Through its 6 F, Hf shares corners with 6 Tl. That count leaves out K.", "No moments survive from a start with parallel spins.", "The band gap is direct, at Γ."]}, "run_times": {"relaxation_and_ground_state": ["The learned potential PET-MAD, first guess at the structure, which DFT may not use (18 atoms): 10 s on 4 vCPUs (Intel Xeon).", "Our DFT code, r²SCAN single point, 2 runs (18 atoms): 5 s (18 k-points) and 8 s (24 k-points, spin-polarised) on 4 vCPUs (AMD EPYC).", "Our DFT code, r²SCAN relaxation (18 atoms, 24 k-points, 7 steps): 44 s on 4 vCPUs (Intel Xeon).", "Our DFT code, r²SCAN relaxation (18 atoms, 144 k-points, 2 steps): 12 s on 16 vCPUs (Intel Xeon).", "Our DFT code, r²SCAN single point with band energies (18 atoms, 24 k-points, bands at 50 k-points): 11 s on 16 vCPUs (Intel Xeon).", "Our DFT code, r²SCAN single point with band energies (18 atoms, 24 k-points, bands at 3 k-points): 4 s on 4 vCPUs (AMD EPYC).", "Our DFT code, r²SCAN+SOC single point with band energies, 2 runs (18 atoms, 18 k-points): 15 s (with a search for the band edges over many further k-points) and 21 s (bands at 8 k-points) on 16 vCPUs (Intel Xeon).", "Together these used 20 vCPU-minutes."]}}